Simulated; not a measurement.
{"formula": "CrV2Te6", "space_group": "C2/m", "property": "orbital make-up of the electronic states", "method": {"name": "r²SCAN+rVV10, with Löwdin's projections of the states", "program": "our DFT code", "known_error": "In our tests on 61 crystals, our DFT code and VASP agreed within 0.05 eV on a centre and 1 point on a share nine times in ten, but another choice of orbitals often changes a share by 10 to 60% of itself, and typically moves a centre by 0.1 eV, or by 0.3 for an early metal's d and 0.7 for a metal's p."}, "notes": ["Our DFT code projects the states on free atoms' orbitals, made orthogonal by Löwdin's method, and our own script averages over energy, so counts and shares are approximate.", "A shell's centre is the mean energy of the middle 80% of its filled states, over all its element's atoms, and its marks are the means around their 10% and 90% points. Its count includes its share of the bonds, so a formally empty shell has one too.", "Energies are from the Fermi level, and states are counted down to −17 eV. A shell may have gaps between its marks, so its centre is a mean and needn't be a level. Weight in a distant band can pull a mark far out, and the centre too.", "Densities of states are of both spins, and are converged to about 5%, except beside narrow peaks and in dips. Those at the Fermi level are averaged over about 0.1 eV, so beside a steep edge they take in its tail.", "The rest of the states lies in shells that aren't named, such as most elements' outer s, or in no orbital, as between the atoms. Most metals' empty p shells aren't projected on, so their neighbours' counts and shares take in part of that weight.", "These states are calculated without spin–orbit coupling, which would split Te 5p.", "The remaining notes are on the crystal's structure and ground state.", "r²SCAN+rVV10 can give a metal moments that are too large, or that the real one lacks, and can choose the wrong order."], "caution": "The crystal's structure or ground state is in some doubt; see the notes after the results.", "values": {"filled_shells": {"Cr 3d": {"electrons_per_atom": 5.0, "centre_eV": -1.8, "lower_mark_eV": -4.2, "upper_mark_eV": -0.6}, "V 3d": {"electrons_per_atom": 3.9, "centre_eV": -1.74, "lower_mark_eV": -4.3, "upper_mark_eV": -0.4}, "Te 5s": {"electrons_per_atom": 1.9, "centre_eV": -10.98, "lower_mark_eV": -12.0, "upper_mark_eV": -7.9}, "Te 5p": {"electrons_per_atom": 4.3, "centre_eV": -2.6, "lower_mark_eV": -4.5, "upper_mark_eV": -0.8}}, "states_at_the_fermi_level_per_eV_per_atom": 0.41, "mean_states_per_eV_per_atom_in_ranges_from_the_fermi_level": {"−1.5 to 0 eV": 0.93, "−0.3 to 0 eV": 0.5, "0 to 0.3 eV": 0.5, "0 to 1.5 eV": 0.51}, "shares_at_the_fermi_level_percent": {"Te 5p": 53, "V 3d": 38, "Cr 3d": 6, "Te 5s": 1, "the rest": 2}, "states_at_the_fermi_level_per_eV_per_atom_of_its_element": {"Cr 3d": 0.22, "V 3d": 0.7, "Te 5s": 0.007, "Te 5p": 0.32}}, "structure": {"cell": {"a": 17.165, "b": 3.655, "c": 7.945, "beta": 107.15}, "sites": [["Cr", "2a", 0, 0, 0], ["V", "4i", 0.3238, 0, 0.6469], ["Te", "4i", 0.1649, 0, 0.0931], ["Te", "4i", 0.1626, 0, 0.5935], ["Te", "4i", 0.4928, 0, 0.7481]], "relaxed_in": "r²SCAN+rVV10", "starting_structure": "a calculated one from the Alexandria database"}, "ground_state": {"method": "r²SCAN+rVV10", "program": "our DFT code", "energy_above_hull_meV_per_atom": 79, "magnetic_order": "ferromagnetic", "kind_of_order_is_decided_in_this_method": false}, "notes_on_the_results": {"notes": ["Within 1.5 eV of the Fermi level the density of states, per eV and atom and averaged over about 0.1 eV, is highest (1.25) at the lower end of that range. Within 1.5 eV of the Fermi level it is lowest (0.35) at +0.85 eV.", "The remaining notes are on the crystal's structure and ground state.", "Another structure of this formula, one from OQMD in space group C2/m too but with its atoms arranged differently, lies 12 meV per atom below the crystal.", "The magnetic order is undecided, since the lowest states are too close to rank with confidence."]}, "run_times": {"this_property": ["Our DFT code, r²SCAN+rVV10 single point with density of states (9 atoms, 500 k-points, 2,916-point k-mesh for the density of states, spin-polarised): 3.1 min on 16 vCPUs (AMD EPYC)."]}}